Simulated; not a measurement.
{"formula": "MgAl2O4", "space_group": "Fd-3m", "property": "a dopant's or impurity's charge states, levels and formation energy", "of": {"defect": "Ni on Mg's site"}, "series": ["Guests on Mg's site in MgAl2O4 (Fd-3m)", "Ni on Mg's site in different crystals"], "results": {"r²SCAN": {"method": {"name": "r²SCAN supercell at one k-point, searched from several starting structures in PBEsol, corrected for its size, and set against HSE06's band edges", "program": "VASP 6.6.1 for the supercells and the alignment of the band edges, and our DFT code for the host's permittivities, gap in HSE06 and competing phases, with our own scripts for the search, the relaxations and the size correction", "known_error": "As it's run here, against 45 measured levels of 3d metals on a site (19 in Si or Ge), this method was 0.21 eV off on average, or 17% of the gap (101% at worst), and mostly too high, where guessing mid-gap is 24% off. Any that it didn't find in the gap (8) count as at its edge. That missed our pass mark, since it often mistook the change from one guest to another. As it's run here, 30 levels of 3d metals were 0.19 eV from measured ones on average, or 22% of their mean depth, and mostly too high. Any that it didn't find in the gap (1) count as at its edge. The tests of the method as it's run here weren't blind: the calculation, and our rules for which values count, were refined after results on those cases had been seen, though nothing was fitted to them. With earlier builds and no larger supercell, a blind test passed our mark on 28 levels of Ti to Cu, nearly all in tetrahedral semiconductors, whose depths were 0.18 eV from measured ones on average (21% of the mean depth), though both in gaps of over 3.5 eV were 0.8 eV too high. Formation energies were checked only for 8 interstitial 3d metals in Si, and were 0.43 eV (16%) from measured ones on average, and mostly too low.", "formation_energies": "They are VASP's, and aren't shifted to our DFT code's, since no repeat in that code gave one. Only one of the host's elements is set by our DFT code's formation energy of the host. VASP's PAW files here are lighter, and on 247 binary compounds such files' formation energies differed from our DFT code's by 2% on average, but by up to 0.6 eV an ion in oxides."}, "values": {"stable_charges": null, "transition_levels": null, "formation_energy_with_fermi_level_at_valence_band_top_eV": null, "formation_energy_with_fermi_level_in_mid_gap_eV": null}}, "HSE06": {"method": {"name": "HSE06 supercell at one k-point, with the atoms relaxed from where r²SCAN left them after a search in PBEsol, and also from where the other hybrid did, and corrected for its size", "program": "Our DFT code, after the semilocal runs in VASP 6.6.1, with our own scripts for the search, the relaxations and the size correction", "known_error": "As it's run here, against 45 measured levels of 3d metals on a site (19 in Si or Ge), this method was 0.18 eV off on average, or 16% of the gap (101% at worst), where guessing mid-gap is 24% off. Any that it didn't find in the gap (7) count as at its edge. That missed our pass mark, since it often mistook the change from one guest to another. As it's run here, 30 levels of 3d metals were 0.18 eV from measured ones on average, or 21% of their mean depth. Any that it didn't find in the gap (5) count as at its edge. The tests of the method as it's run here weren't blind: the calculation, and our rules for which values count, were refined after results on those cases had been seen, though nothing was fitted to them."}, "values": {"stable_charges": null, "transition_levels": null}}, "DD-RSH-CAM": {"method": {"name": "DD-RSH-CAM supercell at one k-point, with the atoms relaxed from where r²SCAN left them after a search in PBEsol, and corrected for its size", "program": "Our DFT code, after the semilocal runs in VASP 6.6.1, with our own scripts for the search, the relaxations and the size correction", "known_error": "As it's run here, against 42 measured levels of 3d metals on a site (19 in Si or Ge), this method was 0.23 eV off on average, or 19% of the gap (89% at worst), where guessing mid-gap is 24% off. Any that it didn't find in the gap (7) count as at its edge. That missed our pass mark, since it often mistook the change from one guest to another. It gave no value for 3 more. As it's run here, 27 levels of 3d metals were 0.44 eV from measured ones on average, or 51% of their mean depth. We count that as a miss. Any that it didn't find in the gap (7) count as at its edge. It gave no value for 3 more, which may be the harder ones. The tests of the method as it's run here weren't blind: the calculation, and our rules for which values count, were refined after results on those cases had been seen, though nothing was fitted to them."}, "values": {"stable_charges": null, "transition_levels": null}}}, "agreement": "No functional gave this defect settled charges or levels, so there are none to compare. At a charge of +4 their spins differ, with a net moment of 0 μB in r²SCAN, 4 μB in HSE06 and 4 μB in DD-RSH-CAM.", "explaining_quantities": {"about": "These are for the first supercell, and the charges that came out stable, except those whose energy is only an estimate. Each functional relaxes from the last one's structure, and stops once it's predicted to gain under 8 meV more (16 in r²SCAN, after its first step), so distances may be a few hundredths of an Å off its own minimum, or still the last one's. One k-point can split bonds that should be equal, by as much as 6% for a soft centre in a narrow gap, and so a splitting of that size doesn't show a real distortion. A guest's move off its site may be false too. Orbitals are Kohn–Sham ones at the supercell's one k-point, which misses the band edges, and count from that functional's own valence-band top with no correction for the cell's charge, so they aren't transition levels. The nearest atoms needn't all be bonded.", "host_band_edges_on_r²SCAN's_structure_with_the_mean_potentials_aligned": {"r²SCAN": {"valence_band_top_eV": 0.0, "conduction_band_bottom_eV": 6.2}, "HSE06": {"valence_band_top_eV": -0.86, "conduction_band_bottom_eV": 6.32}}, "r²SCAN": {"moments_and_shares": "within VASP's atomic spheres", "nearest_atoms_of_the_replaced_atom_Å": {"O": [1.94, 1.94, 1.94, 1.94]}, "by_charge": {"+1": {"is_settled": false, "no_atom_moved_in_this_functional": true, "nearest_atoms_Å": {"O": [1.87, 1.87, 1.87, 1.87]}, "guest_off_its_site_Å": 0.0, "largest_move_of_a_host_atom_Å": 0.07, "the_cell's_moment_μB": 3, "moment_on_the_guest_μB": 1.98, "highest_filled_orbital": {"eV": -0.02, "percent_on_the_guest": 9}, "lowest_empty_orbital": {"eV": 1.79, "percent_on_the_guest": 73}}, "0": {"is_settled": false, "no_atom_moved_in_this_functional": true, "nearest_atoms_Å": {"O": [1.93, 1.94, 1.94, 1.95]}, "guest_off_its_site_Å": 0.03, "largest_move_of_a_host_atom_Å": 0.04, "the_cell's_moment_μB": 2, "moment_on_the_guest_μB": 1.71, "highest_filled_orbital": {"eV": 1.86, "percent_on_the_guest": 77}, "lowest_empty_orbital": {"eV": 3.87, "percent_on_the_guest": 89}}, "-1": {"is_settled": false, "nearest_atoms_Å": {"O": [1.97, 1.98, 2.01, 2.13]}, "guest_off_its_site_Å": 0.13, "largest_move_of_a_host_atom_Å": 0.1, "the_cell's_moment_μB": 1, "moment_on_the_guest_μB": 0.96, "highest_filled_orbital": {"eV": 5.43, "percent_on_the_guest": 94}, "lowest_empty_orbital": {"eV": 6.42, "percent_on_the_guest": 94}}}}, "HSE06": {"moments_and_shares": "Hirshfeld's and Voronoi's, in our DFT code", "nearest_atoms_of_the_replaced_atom_Å": {"O": [1.94, 1.94, 1.94, 1.94]}, "by_charge": {"+1": {"is_settled": false, "nearest_atoms_Å": {"O": [1.85, 1.86, 1.86, 1.86]}, "guest_off_its_site_Å": 0.0, "largest_move_of_a_host_atom_Å": 0.09, "the_cell's_moment_μB": 3, "moment_on_the_guest_μB": 2.16, "highest_filled_orbital": {"eV": -0.03, "percent_on_the_guest": 1}, "lowest_empty_orbital": {"eV": 3.38, "percent_on_the_guest": 70}}, "0": {"is_settled": false, "nearest_atoms_Å": {"O": [1.95, 1.95, 1.95, 1.97]}, "guest_off_its_site_Å": 0.03, "largest_move_of_a_host_atom_Å": 0.05, "the_cell's_moment_μB": 2, "moment_on_the_guest_μB": 1.78, "highest_filled_orbital": {"eV": 1.17, "percent_on_the_guest": 56}, "lowest_empty_orbital": {"eV": 5.91, "percent_on_the_guest": 84}}, "-1": {"is_settled": false, "nearest_atoms_Å": {"O": [1.97, 1.98, 2.0, 2.15]}, "guest_off_its_site_Å": 0.14, "largest_move_of_a_host_atom_Å": 0.1, "the_cell's_moment_μB": 1, "moment_on_the_guest_μB": 0.95, "highest_filled_orbital": {"eV": 4.88, "percent_on_the_guest": 86}, "lowest_empty_orbital": {"eV": 7.99, "percent_on_the_guest": 2}}}}, "DD-RSH-CAM": {"moments_and_shares": "Hirshfeld's and Voronoi's, in our DFT code", "nearest_atoms_of_the_replaced_atom_Å": {"O": [1.95, 1.95, 1.95, 1.95]}, "by_charge": {"+4": {"is_settled": false, "nearest_atoms_Å": {"O": [1.81, 1.81, 1.82, 1.92]}, "guest_off_its_site_Å": 0.2, "largest_move_of_a_host_atom_Å": 0.35, "the_cell's_moment_μB": 4, "moment_on_the_guest_μB": 2.47, "highest_filled_orbital": {"eV": 0.11, "percent_on_the_guest": 0}, "lowest_empty_orbital": {"eV": 4.57, "percent_on_the_guest": 8}}, "+1": {"is_settled": false, "nearest_atoms_Å": {"O": [1.85, 1.85, 1.85, 1.85]}, "guest_off_its_site_Å": 0.0, "largest_move_of_a_host_atom_Å": 0.1, "the_cell's_moment_μB": 3, "moment_on_the_guest_μB": 2.47, "highest_filled_orbital": {"eV": -0.06, "percent_on_the_guest": 0}, "lowest_empty_orbital": {"eV": 6.89, "percent_on_the_guest": 76}}, "0": {"is_settled": false, "nearest_atoms_Å": {"O": [1.96, 1.96, 1.96, 1.98]}, "guest_off_its_site_Å": 0.02, "largest_move_of_a_host_atom_Å": 0.05, "the_cell's_moment_μB": 2, "moment_on_the_guest_μB": 1.88, "highest_filled_orbital": {"eV": 0.43, "percent_on_the_guest": 26}, "lowest_empty_orbital": {"eV": 10.01, "percent_on_the_guest": 4}}, "-1": {"is_settled": false, "nearest_atoms_Å": {"O": [1.99, 2.02, 2.03, 2.17]}, "guest_off_its_site_Å": 0.13, "largest_move_of_a_host_atom_Å": 0.11, "the_cell's_moment_μB": 1, "moment_on_the_guest_μB": 0.98, "highest_filled_orbital": {"eV": 4.67, "percent_on_the_guest": 87}, "lowest_empty_orbital": {"eV": 10.11, "percent_on_the_guest": 2}}}}}, "structure": {"host": {"relaxed_in": "r²SCAN", "relaxed_by": "our DFT code", "origin_choice": 2, "cell": {"a": 8.085}, "sites": [["Mg", "8a", 0.125, 0.125, 0.125], ["Al", "16d", 0.5, 0.5, 0.5], ["O", "32e", 0.2636, 0.2636, 0.2636]], "starting_structure": "a measured one from the Crystallography Open Database"}, "defect_in_r²SCAN": {"supercell_vectors_Å": [[-8.085, -4.042, 4.042], [-4.042, 4.042, 8.085], [-4.042, 8.085, -4.042]], "the_16_nearest_atoms_from_the_guest_by_charge_Å": {"+1, not settled": [["O", -1.08, 1.08, -1.08], ["O", 1.08, 1.08, 1.08], ["O", 1.08, -1.09, -1.08], ["O", -1.08, -1.09, 1.08], ["Al", -3.05, 0.99, -1.0], ["Al", -1.0, 0.99, -3.05], ["Al", -3.06, -1.0, 1.0], ["Al", -1.0, -1.0, 3.06], ["Al", 1.0, -1.0, -3.06], ["Al", 3.06, -1.0, -1.0], ["Al", 3.06, 1.0, 1.0], ["Al", 1.0, 1.0, 3.06], ["Al", -1.0, 3.06, -1.0], ["Al", -1.0, -3.06, 1.0], ["Al", 1.0, -3.06, -1.0], ["Al", 1.0, 3.06, 1.0]], "0, not settled": [["O", 1.14, 1.06, 1.14], ["O", 1.14, -1.14, -1.07], ["O", -1.07, -1.14, 1.14], ["O", -1.13, 1.12, -1.13], ["Al", 1.02, 3.0, 1.02], ["Al", -1.0, 0.99, -3.03], ["Al", -3.03, 0.99, -1.0], ["Al", -1.0, 3.02, -1.0], ["Al", 1.02, -1.03, -3.01], ["Al", -3.01, -1.02, 1.02], ["Al", 3.06, 0.98, 1.03], ["Al", 1.03, 0.98, 3.06], ["O", 0.91, 3.12, -0.89], ["Al", 3.05, -1.03, -0.98], ["Al", -0.98, -1.03, 3.06], ["Al", -0.98, -3.06, 1.02]], "-1, not settled": [["O", 1.06, -1.24, -1.11], ["O", 1.08, 1.09, 1.25], ["O", -1.27, 1.08, -1.12], ["O", -1.25, -1.23, 1.22], ["Al", 2.94, 0.94, 1.08], ["Al", 2.93, -1.08, -0.95], ["Al", 0.93, 2.96, 1.07], ["O", 3.07, 0.82, -0.83], ["Mg", 1.88, 1.9, -1.92], ["Al", -1.1, 2.95, -0.96], ["Al", 0.92, -1.09, -2.98], ["Al", -1.11, 0.93, -2.97], ["O", 0.81, 3.1, -0.84], ["O", 0.81, 0.82, -3.11], ["O", 3.06, -0.98, 0.96], ["Al", 0.93, 0.94, 3.09]]}}}, "notes": {"on all the methods": ["Charges from +4 to −2 were calculated, in a supercell of 84 atoms whose images lie 9.9 Å apart. There, at one mean-value k-point, away from Γ, VASP relaxed 34 defect structures with PBEsol, and then, with r²SCAN, the best at each charge that the defect held. A relaxation stops, often at its first step in the second functional, once it is predicted to gain under 4 meV more in the first or 8 meV in the second (16 after its first step), and that gain is counted. One that runs out of steps may have up to 50 meV left. The size correction (after Kumagai and Oba) uses a static permittivity of 8.0.", "An electron that might trap itself beside it wasn't sought.", "Only the nearest neighbours are listed, so longer bonds may be left out.", "Every value leaves out spin–orbit coupling, which in r²SCAN hardly changes the host's gap.", "The host was relaxed with its symmetry kept. On a coarser k-mesh that both codes took, VASP's gap with the supercell's PAW files differs from our DFT code's in HSE06 by −0.018 eV (−0.3%), and in DD-RSH-CAM by −0.079 eV (−0.9%). The conduction-band bottom is set by our DFT code's gap, so depths below it from VASP's cells would change by as much against VASP's own.", "DD-RSH-CAM's share of exact exchange comes from the electronic permittivity in r²SCAN, and wasn't made self-consistent. Fitted to the screening in the random-phase approximation on r²SCAN's bands, its inverse range is 1.50 Å⁻¹.", "The search can miss a lower structure. In the quickest 59 settled defects of a random sample, twelve further random starting structures at each charge that they held lowered the least energy at some Fermi level by over 0.1 eV in 8, in r²SCAN's first supercell, and by up to 1.3 eV (26% of that gap). This record's search had no such random structures.", "To scale any error here, 0.1 eV is 1.4% of this crystal's gap in HSE06. The tests and other runs of ours that the methods' notes cite mostly used earlier builds of the programs."], "on r²SCAN": ["The band edges are HSE06's, by our DFT code, 7.2 eV apart, with the top placed by VASP. Aligned by the mean electrostatic potential, HSE06's valence-band top lies 0.86 eV below r²SCAN's, and its conduction-band bottom 0.11 eV above r²SCAN's, whose gap is 6.20 eV with the supercell's settings. Unless it is said below, a deep level stays put while those edges move, so its depth changes by that edge's shift.", "The defect's levels aren't settled, since at a charge of −2 a run didn't finish or didn't settle.", "The study goes on without counting those runs of the defect, so none of the numbers below is settled. As the Fermi level rises through the gap, the defect's charge goes from +1 to 0, then −1. (+1/0) lies 2.32 eV above the valence-band top and 4.87 eV below the conduction-band bottom. (0/−1) lies 5.74 eV above the valence-band top and 1.44 eV below the conduction-band bottom.", "At a charge of 0, with two unpaired electrons and 89% of the atoms' spin on one Ni, it has 4 O at 1.94 Å, where Mg had 4 O at 1.94 Å. At a charge of −1, with one unpaired electron and 95% of the atoms' spin on one Ni, it has 4 O at 1.97 to 2.13 Å, where Mg had 4 O at 1.94 Å. At a charge of +1, with three unpaired electrons and 70% of the atoms' spin on one Ni, it has 4 O at 1.87 Å, where Mg had 4 O at 1.94 Å.", "Formation energy, not settled: 0.63 eV with the Fermi level in mid-gap (−1.69 eV at the valence-band top and −0.82 eV at the conduction-band bottom), under the conditions of growth that favour the defect most, with chemical potentials, counted from the elements at 0 K, of 0.00 eV for Ni and −3.74 eV for Mg, in equilibrium with solid NiAl₂O₄ from OQMD. Where the energy is below zero, the defect would form until it had moved the Fermi level.", "At a charge of +1 the defect can capture an electron from the conduction-band bottom, which frees 4.87 eV. Its luminescence isn't settled, since its levels aren't, so these numbers are only for information. The atoms then move, by 1.0 amu^½ Å in mass-weighted distance, and give 1.07 eV to phonons, so the emission peaks at 3.80 eV. Of that relaxation, 0.45 eV is the correction for the cell's size, mostly for the ions' polarisation beyond it. The motion and its forces are only those within the cell. By the forces that set off that motion, the phonons' mean energy is 86 meV, and so the Huang–Rhys factor is 12. That makes the band 0.71 eV wide at half its height in the cold, and 0.74 eV at 300 K. The two states' parabolas cross 3.4 eV up, which is the classical barrier to capture without light. Any error in HSE06's gap passes into these energies.", "At a charge of −2 at least one starting structure didn't settle, or moved atoms too far out for this cell, and is left out. Where Ni has a partly filled d or f shell, its levels are less sure, since r²SCAN misplaces such a shell. At a charge of +4 a state with four unpaired electrons lay lowest in PBEsol, but had some of its charge in a band. So the one that was kept, with no unpaired electrons, may be an excited state, and that charge more stable than it seems.", "The chemical potentials rest on energies at 0 K in r²SCAN, by our DFT code, of the elements, the host and any competing phases, each relaxed within its symmetry and searched for lower magnetic states in small cells. Those phases were picked from lists of known and predicted crystals by earlier calculations and learned potentials' estimates, so one may have been missed. Unmeasured cells that seem to be only the host with a little of the guest weren't counted.", "The formation energy depends only on the difference between the two chemical potentials, and other pairs may give the same."], "on HSE06": ["The defect's levels aren't settled, since at a charge of −2 a run didn't finish or didn't settle. The study goes on without counting those runs of the defect, so none of the numbers below is settled.", "Our DFT code then relaxed the perfect cell and eleven of the defect's structures in HSE06, on the same lattice. The perfect cell's atoms hardly moved. The valence-band top and the gap of 7.18 eV are HSE06's by our DFT code for the crystal's own cell, whose atoms were relaxed likewise, but on a k-mesh and with its symmetry kept. That hardly changed the gap.", "At each structure's end our DFT code searched for a lower electronic state, with the net spin free. The atoms were held in that search, so it can miss a state that is lower only once they have moved. For the states that count it found none more than 0.03 eV lower.", "At a charge of +4 the defect was also relaxed from the structure and spin that it has in DD-RSH-CAM, which gave the state that counts, whose gain on relaxing is from there. At a charge of +3 the defect was also relaxed from the structure and spin that it has in DD-RSH-CAM, which gave the state that counts, whose gain on relaxing is from there. At a charge of +2 the defect was also relaxed from the structure and spin that it has in DD-RSH-CAM, which gave no clearly lower state that it holds tightly.", "As the Fermi level rises through the gap, the defect's charge goes from +1 to 0, then −1. (+1/0) lies 1.88 eV above the valence-band top and 5.30 eV below the conduction-band bottom. (0/−1) lies 5.68 eV above the valence-band top and 1.50 eV below the conduction-band bottom.", "Counting from the valence-band top, the study from r²SCAN's energies, in the same gap, has (+1/0) at 2.32 eV; (0/−1) at 5.74 eV.", "At a charge of 0, with two unpaired electrons and 89% of the atoms' spin on one Ni, it has 4 O at 1.95 Å, where Mg had 4 O at 1.94 Å. At a charge of +1, with three unpaired electrons and 72% of the atoms' spin on one Ni, it has 4 O at 1.86 Å, where Mg had 4 O at 1.94 Å. At a charge of −1, with one unpaired electron and 94% of the atoms' spin on one Ni, it has 4 O at 1.97 to 2.15 Å, where Mg had 4 O at 1.94 Å.", "In HSE06 some of the charge is in a band at a charge of +2, so that state is left out.", "The defect's own relaxation in HSE06 gained 0.10 eV at +4, 0.09 eV at +3, 0.01 eV at +1, 0.01 eV at 0, 0.01 eV at −1 and 0.01 eV at −2.", "At a charge of +1 the defect can capture an electron from the conduction-band bottom, which frees 5.30 eV. Its luminescence isn't settled, since its levels aren't, so these numbers are only for information. The atoms then move, by 1.1 amu^½ Å in mass-weighted distance, and give 1.27 eV to phonons, so the emission peaks at 4.03 eV. Of that relaxation, 0.46 eV is the correction for the cell's size, mostly for the ions' polarisation beyond it. The motion and its forces are only those within the cell. By the forces that set off that motion, the phonons' mean energy is 91 meV, and so the Huang–Rhys factor is 14. That makes the band 0.80 eV wide at half its height in the cold, and 0.82 eV at 300 K. The two states' parabolas cross 3.2 eV up, which is the classical barrier to capture without light. Any error in HSE06's gap passes into these energies.", "At a charge of −2 at least one starting structure didn't settle, or moved atoms too far out for this cell, and is left out. Where Ni has a partly filled d or f shell, its levels are less sure, since its starting structures and spins come from semilocal functionals, and a hybrid too can misplace such a shell."], "on DD-RSH-CAM": ["The defect's levels aren't settled, since at a charge of −2 a run didn't finish or didn't settle. The study goes on without counting those runs of the defect, so none of the numbers below is settled.", "Our DFT code then relaxed the perfect cell and nine of the defect's structures in DD-RSH-CAM, on the same lattice. The perfect cell's atoms moved by up to 0.01 Å, which gained 0.05 eV, and the defect's structures were given the same moves beforehand. The valence-band top and the gap of 9.24 eV are DD-RSH-CAM's by our DFT code for the crystal's own cell, whose atoms were relaxed likewise, but on a k-mesh and with its symmetry kept. That narrowed the gap by 0.02 eV. DD-RSH-CAM's share of exact exchange falls from 100% at short range to 34% at long range, which is the inverse of the crystal's electronic permittivity, and is half way between at 0.3 Å.", "At each structure's end our DFT code searched for a lower electronic state, with the net spin free. The atoms were held in that search, so it can miss a state that is lower only once they have moved. At a charge of +4 the state that counts is that search's, with four unpaired electrons, and lies 6.13 eV below the state with no net spin from which the search began, which is part of its gain on relaxing. At a charge of −2 the state that counts is that search's, with opposed moments and no net spin, and lies 0.35 eV below the state with no net spin from which the search began, which is part of its gain on relaxing.", "As the Fermi level rises through the gap, the defect's charge goes from +4 to +1, then 0, then −1. (+4/+1) lies 1.08 eV above the valence-band top and 8.15 eV below the conduction-band bottom. It takes more than one electron at once (negative U), and there the charge +3 lies 0.36 eV higher and +2 lies 0.13 eV higher. (+1/0) lies 2.88 eV above the valence-band top and 6.36 eV below the conduction-band bottom. (0/−1) lies 8.34 eV above the valence-band top and 0.90 eV below the conduction-band bottom.", "Counting from the valence-band top, the study from r²SCAN's energies, in HSE06's gap of 7.2 eV, has (+1/0) at 2.32 eV; (0/−1) at 5.74 eV. That puts (+1/0) 4.87 eV and (0/−1) 1.44 eV below HSE06's conduction-band bottom.", "At a charge of 0, with two unpaired electrons and 94% of the atoms' spin on one Ni, it has 4 O at 1.97 Å, where Mg had 4 O at 1.95 Å. At a charge of +1, with three unpaired electrons and 82% of the atoms' spin on one Ni, it has 4 O at 1.85 Å, where Mg had 4 O at 1.95 Å. At a charge of −1, with one unpaired electron and 96% of the atoms' spin on one Ni, it has 4 O at 1.99 to 2.17 Å, where Mg had 4 O at 1.95 Å. At a charge of +4, with four unpaired electrons and 42% of the atoms' spin on one Ni, it has 4 O at 1.81 to 1.92 Å, where Mg had 4 O at 1.95 Å.", "The defect's own relaxation in DD-RSH-CAM gained 6.55 eV at +4, 1.96 eV at +3, 0.85 eV at +2, 0.05 eV at +1, 0.03 eV at 0, 0.03 eV at −1 and 0.42 eV at −2.", "At a charge of +1 the defect can capture an electron from the conduction-band bottom, which frees 6.36 eV. Its luminescence isn't settled, since its levels aren't, so these numbers are only for information. The atoms then move, by 1.3 amu^½ Å in mass-weighted distance, and give 1.51 eV to phonons, so the emission peaks at 4.85 eV. Of that relaxation, 0.47 eV is the correction for the cell's size, mostly for the ions' polarisation beyond it. The motion and its forces are only those within the cell. By the forces that set off that motion, the phonons' mean energy is 91 meV, and so the Huang–Rhys factor is 17. That makes the band 0.87 eV wide at half its height in the cold, and 0.90 eV at 300 K. The two states' parabolas cross 3.9 eV up, which is the classical barrier to capture without light. Any error in DD-RSH-CAM's gap passes into these energies.", "At a charge of −2 at least one starting structure didn't settle, or moved atoms too far out for this cell, and is left out. Where Ni has a partly filled d or f shell, its levels are less sure, since its starting structures and spins come from semilocal functionals, and a hybrid too can misplace such a shell.", "No charge more positive than +4 was calculated, though it may reach one, so a level may be missing, and the formation energy too high."]}, "run_times": ["HSE06 single point, with a search for lower states, in our DFT code, 2 runs (84 atoms): 163 to 540 s each on 8 vCPUs (AMD EPYC).", "HSE06 relaxation, with a search for lower states, in our DFT code, 12 runs (84 atoms): 75 to 4,330 s each on 8 vCPUs (AMD EPYC, Intel Xeon).", "HSE06 band edges of the host in our DFT code (14 atoms): 12 s on 16 vCPUs (AMD EPYC).", "HSE06 relaxation of the host's own cell in our DFT code (14 atoms): 20 s on 8 vCPUs (AMD EPYC).", "HSE06 band edges of the host in our DFT code (14 atoms): 80 s on 8 vCPUs (Intel Xeon).", "DD-RSH-CAM single point, with a search for lower states, in our DFT code, 2 runs (84 atoms): 335 to 1,305 s each on 8 vCPUs (AMD EPYC).", "DD-RSH-CAM relaxation, with a search for lower states, in our DFT code, 11 runs (84 atoms): 305 to 9,212 s each on 8 vCPUs (AMD EPYC, Intel Xeon).", "DD-RSH-CAM band edges of the host in our DFT code (14 atoms): 18 s on 16 vCPUs (AMD EPYC).", "DD-RSH-CAM relaxation of the host's own cell in our DFT code (14 atoms): 108 s on 8 vCPUs (Intel Xeon).", "DD-RSH-CAM band edges of the host in our DFT code (14 atoms): 52 s on 8 vCPUs (AMD EPYC)."]}